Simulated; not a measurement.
{"formula": "Cs3PCl7", "space_group": "P4/mbm", "property": "electric field gradients and quadrupole couplings", "method": {"name": "r²SCAN+rVV10", "program": "dft", "known_error": "In our tests on 74 crystals, none a known magnet or with a U, 83 quadrupole couplings lay typically 10% from the measured ones, but small ones can be far off, and in four salts with nearly degenerate d orbitals Fe's Mössbauer splittings were mostly 1.6 to 3 times too large."}, "notes": ["The gradients are for atoms at rest. Vzz is the tensor's principal value of largest size. A coupling is the size of eQVzz/h, for the isotope's tabulated quadrupole moment Q (Stone, IAEA, INDC(NDS)-0833, 2021). A site's number counts its element's sites in the structure's order.", "The gradients are those of the magnetic state, whose order, uneven filling of the orbitals or slight distortion can give a site a gradient or an asymmetry that the structure's symmetry forbids. Where it makes a site's atoms differ, the largest is given. An NQR line leaves out the hyperfine field of that order, which would split it.", "The remaining notes are on the crystal's structure and ground state.", "r²SCAN+rVV10 can choose the wrong magnetic order, or give one to a crystal that really has none."], "caution": "The crystal's structure or ground state is in some doubt; see the notes after the results.", "values": {"sites": {"Cs1": {"Vzz_1e21_V_per_m2": -4.14, "asymmetry": 0.0, "isotope": "133Cs", "quadrupole_coupling_size_MHz": 0.343, "highest_NQR_line_MHz": 0.074}, "Cs2": {"Vzz_1e21_V_per_m2": -1.95, "asymmetry": 0.49, "isotope": "133Cs", "quadrupole_coupling_size_MHz": 0.162, "highest_NQR_line_MHz": 0.034}, "P": {"Vzz_1e21_V_per_m2": -0.96, "asymmetry": 0.03}, "Cl1": {"Vzz_1e21_V_per_m2": 0.22, "asymmetry": 0.0, "Vzz_axis": "along c (towards a neighbouring Cs)", "isotope": "35Cl", "quadrupole_coupling_size_MHz": 0.428, "highest_NQR_line_MHz": 0.214}, "Cl2": {"Vzz_1e21_V_per_m2": 22.4, "asymmetry": 0.02, "Vzz_axis": "at right angles to c (towards a neighbouring P)", "isotope": "35Cl", "quadrupole_coupling_size_MHz": 44.2, "highest_NQR_line_MHz": 22.1}, "Cl3": {"Vzz_1e21_V_per_m2": 22.0, "asymmetry": 0.03, "Vzz_axis": "towards a neighbouring P", "isotope": "35Cl", "quadrupole_coupling_size_MHz": 43.5, "highest_NQR_line_MHz": 21.8}}}, "structure": {"cell": {"a": 9.764, "c": 7.143}, "sites": [["Cs", "2a", 0, 0, 0], ["Cs", "4h", 0.1793, 0.6793, 0.5], ["P", "2d", 0, 0.5, 0], ["Cl", "2b", 0, 0, 0.5], ["Cl", "4g", 0.1641, 0.6641, 0], ["Cl", "8k", 0.383, 0.883, 0.2267]], "relaxed_in": "r²SCAN+rVV10", "starting_structure": "a calculated one from the Alexandria database"}, "ground_state": {"method": "r²SCAN+rVV10", "program": "dft", "energy_above_hull_meV_per_atom": 34, "magnetic_order": "antiferromagnetic"}, "notes_on_the_results": {"notes": ["By Löwdin's projections, Cl1's p orbital along the axis of Vzz holds 1.84 electrons, and the two across it 1.85 each on average; Cl2's p orbital along the axis of Vzz holds 1.50 electrons, and the two across it 1.89 each on average; Cl3's p orbital along the axis of Vzz holds 1.51 electrons, and the two across it 1.90 each on average. These counts move charge from anions to cations, so they compare only between sites with like neighbours, and to about 0.03 electron. In our tests such counts followed large changes of a gradient, but not always those of about 10%.", "The remaining notes are on the crystal's structure and ground state.", "In r²SCAN+rVV10, a gap as narrow as this crystal's is often half the real one, or less."]}, "run_times": {"this_property": ["r²SCAN+rVV10 single point with electric field gradients (44 atoms, 36 k-points, spin-polarised): 61 s on 16 vCPUs (Intel Xeon).", "r²SCAN+rVV10 single point (44 atoms, 36 k-points, spin-polarised): 2.3 min on 16 vCPUs (Intel Xeon).", "Together these used 53 vCPU-minutes."]}}